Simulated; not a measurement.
{"formula": "Y2Ti2O7", "space_group": "Cmc2_1", "property": "second-order optical susceptibility", "method": {"name": "r²SCAN perturbation theory to third order, for the electrons at low frequency with the ions held", "program": "The DFT code, with our own scripts for the figures over directions", "known_error": "In our tests on 17 crystals with gaps over 1.5 eV in r²SCAN, a main entry was typically 15% from the one measured with infrared light and at worst 3 times it, in NaNO₂, and small entries were far rougher."}, "notes": ["The response has local fields but no excitons, and keeps r²SCAN's own gap, which is about 3.8 eV on its k-mesh, though a mesh can miss the band edges.", "d is half of χ⁽²⁾, in Voigt's notation with x, y and z along a, b and c. Symmetry, and Kleinman's at low frequency, gives the entries that aren't listed, and all change sign in the inverted crystal.", "A powder's d is Kurtz and Perry's root mean square over orientations, which ignores phase matching. The largest d is a size, without its sign.", "The remaining notes are on the crystal's structure and ground state.", "In a wide-gap oxide of Ti, V, Nb, Ta, Mo or W, the gap in r²SCAN is typically 0 to 15% below the measured edge of absorption, by our tests."], "caution": "The crystal's structure or ground state is in some doubt; see the notes after the results.", "structure": {"cell": {"a": 3.704, "b": 25.003, "c": 5.611}, "sites": [["Y", "4a", 0, 0.0472, 0], ["Y", "4a", 0, 0.206, 0.4433], ["Ti", "4a", 0, 0.3377, 0.5011], ["Ti", "4a", 0, 0.4338, 0.0271], ["O", "4a", 0, 0.046, 0.5845], ["O", "4a", 0, 0.1476, 0.0683], ["O", "4a", 0, 0.2771, 0.707], ["O", "4a", 0, 0.2982, 0.235], ["O", "4a", 0, 0.3711, 0.8945], ["O", "4a", 0, 0.4113, 0.3652], ["O", "4a", 0, 0.4789, 0.7551]], "relaxed_in": "r²SCAN", "starting_structure": "a guess, made by putting other elements into another crystal's structure, and relaxing or resizing it with learned potentials"}, "values": {"powder_d_pm_per_V": 5.98, "largest_d_with_pump_and_harmonic_polarised_alike_pm_per_V": 10.2, "light_polarised_for_that_d": "at θ = 45° from z and φ = 0° from x", "d_pm_per_V": {"d31": 7.22, "d33": 7.15, "d32": -1.71}, "refractive_indices_for_light_polarised": {"along a": 2.218, "along b": 2.181, "along c": 2.178}, "miller_ratio_pm_per_V": 0.108}, "measured": ["Measured on Y2Ti2O7 (Fd-3m): refractive index 2.34 (quoted bulk value)."], "ground_state": {"method": "r²SCAN", "program": "dft", "energy_above_hull_meV_per_atom": 61, "magnetic_order": "none"}, "notes_on_the_results": {"notes": ["Miller's ratio is the powder's d over the cube of the mean linear susceptibility. The run bounds its own numerical error at 0.01 pm/V in an entry of d.", "The remaining notes are on the crystal's structure and ground state.", "The crystal lies 61 meV per atom above another structure of this formula, one built by analogy with a form of Nd₂Ti₂O₇, in space group P2_1.", "Another structure of this formula, a measured one (COD 4030878) in space group Fd-3m, lies 52 meV per atom below the crystal."]}, "run_times": {"this_property": ["r²SCAN DFPT Raman tensors and χ⁽²⁾ with their ground state (22 atoms, 15 k-points, 144-point k-mesh for the density and further k-points of its own for the field's response): 2.3 min on 16 vCPUs (Intel Xeon)."]}}